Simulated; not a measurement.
{"formula": "HfFe2Si2", "space_group": "Pbcm", "property": "electric field gradients and quadrupole couplings", "method": {"name": "r²SCAN", "program": "dft", "known_error": "In our tests on 74 crystals, none a known magnet or with a U, 83 quadrupole couplings lay typically 10% from the measured ones, but small ones can be far off, and in four salts with nearly degenerate d orbitals Fe's Mössbauer splittings were mostly 1.6 to 3 times too large."}, "notes": ["The gradients are for atoms at rest. Vzz is the tensor's principal value of largest size. A coupling is the size of eQVzz/h, for the isotope's tabulated quadrupole moment Q (Stone, IAEA, INDC(NDS)-0833, 2021). A site's number counts its element's sites in the structure's order.", "Spin–orbit coupling is left out, which can move the gradients at and beside Hf. In our tests it moved some heavy elements' by next to nothing, and Bi's in Bi₂Se₃ by over half.", "The gradients are those of the magnetic state, whose order, uneven filling of the orbitals or slight distortion can give a site a gradient or an asymmetry that the structure's symmetry forbids. Where it makes a site's atoms differ, the largest is given. An NQR line leaves out the hyperfine field of that order, which would split it.", "The remaining notes are on the crystal's structure and ground state.", "r²SCAN can give a metal moments that are too large, or that the real one lacks, and can choose the wrong order."], "caution": "Some of these results are doubtful; see the notes after them.", "structure": {"cell": {"a": 7.42, "b": 7.1, "c": 4.992}, "sites": [["Hf", "4d", 0.2476, 0.1005, 0.25], ["Fe", "4c", 0.6135, 0.25, 0], ["Fe", "4d", 0.1103, 0.4865, 0.25], ["Si", "4c", 0.9425, 0.25, 0], ["Si", "4d", 0.4162, 0.4501, 0.25]], "relaxed_in": "r²SCAN", "starting_structure": "a calculated one from the Materials Project"}, "values": {"sites": {"Hf": {"Vzz_1e21_V_per_m2": 8.7, "asymmetry": 0.29, "Vzz_axis": "at 74° to its shortest bond (to Si)", "isotope": "177Hf", "quadrupole_coupling_size_MHz": 709, "highest_NQR_line_MHz": 151}, "Fe1": {"Vzz_1e21_V_per_m2": -3.65, "asymmetry": 0.35}, "Fe2": {"Vzz_1e21_V_per_m2": -4.64, "asymmetry": 0.05}, "Si1": {"Vzz_1e21_V_per_m2": 4.05, "asymmetry": 0.96}, "Si2": {"Vzz_1e21_V_per_m2": 3.09, "asymmetry": 0.93}}}, "ground_state": {"method": "r²SCAN", "program": "dft", "energy_above_hull_meV_per_atom": 0, "magnetic_order": "antiferromagnetic"}, "notes_on_the_results": {"notes": ["At Fe1, Fe2, Si1 and Si2, a coarser mesh of k-points may change the gradient by up to a quarter, or by 0.04 × 10²¹ V/m² where it is small.", "Where the asymmetry is near 1, Vzz's sign and axis say little."]}, "run_times": {"this_property": ["r²SCAN single point with electric field gradients, 2 runs (20 atoms, spin-polarised): 2.2 min (350 k-points) and 2.4 min (700 k-points) on 16 vCPUs (AMD EPYC)."]}}